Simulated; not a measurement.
{"material": "amorphous Hf₀.₅Y₀.₅O₁.₀₇N₀.₄₆ on GaN", "family": "amorphous insulators on GaN and silicon carbide", "design": {"channel": "GaN", "host": "Y", "guest": "Hf", "share": 0.5, "nitrogen": 0.3}, "what": "one cell of amorphous Hf₀.₅Y₀.₅O₁.₀₇N₀.₄₆", "formula": "Hf20Y20N18O43", "method": "Quenched from the melt with the learned potential PET-MAD, which also gave the vibrations, and relaxed with its cell in r²SCAN (our DFT code). The gap with vibrations is from one snapshot, so its difference from the gap at rest is noisy. A gap is at Γ. It passes over one filled level for every 20 anions, and up to as many empty ones that are spread over fewer than ten atoms. The optical permittivity is from r²SCAN in VASP.", "check_against_measurements": {"summary": "Barriers for holes were compared with 18 photoemission values from three groups, mostly of simple oxides on GaN. A change of insulator within one group's values was 0.63 eV off, against 1.03 eV for predicting no change, but among the metal oxides alone it was hardly better than predicting no change. Barriers for electrons failed the same check (1.6 eV off, no better than no change), and oxynitrides, the interface's own dipole and the other properties are unchecked.", "properties": {"barrier for holes": {"bar": "missed, with an error in a change of 0.63 eV, where 0.5 was allowed and predicting no change gives 1.03", "least_change_taken_as_resolved": "0.65 eV"}}, "failed": {"barrier for electrons": "an error in a change of 1.63 eV, against a bar of 0.50 and 1.60 for predicting no change"}}, "known_limit": "Against 12 measured cases on GaN and SiC, ten of this method's conduction edges were within about 0.8 eV, as often high as low. MgO's was about 3 eV too low, and that of an oxide of Al and Ti 1.5 eV too high. So a change in the barrier for electrons between insulators was no better than predicting none.", "caveats": ["By our own rule, a cell is partly crystallised if its cations' strongest Bragg peak is over half a perfect crystal's. Glassy ones have 0.15 to 0.4 of it, and some lie between.", "The hybrid's gaps of these glasses can miss those of real films by about 2 eV either way. Silica's is 9.9 eV against a measured 8.9 (Afanas'ev and Stesmans, 2000), and MgO's barriers on GaN are 2.3 eV for holes and 0.1 for electrons, against a measured 1.2 and 2.8 (Supardan and colleagues, 2019)."], "quench_ps": 13.8, "partly_crystallised": false, "density_g_cm3": 7.162, "optical_permittivity_zz": 4.608, "gap_ev": {"r2scan": 3.386, "hse06": 4.151, "dielectric_dependent_pbe0": 4.63, "dielectric_dependent_pbe0_with_vibrations": 4.042}, "cations": {"Hf": {"anions_around": 5.7, "median_bond_angstrom": 2.116}, "Y": {"anions_around": 6.5, "median_bond_angstrom": 2.327}}, "largest_force_left_ev_angstrom": 0.06, "structure_from_learned_potential": {"lattice_angstrom": [[11.342, 0.0, 0.0], [0.0, 11.342, 0.0], [0.0, 0.0, 11.342]], "sites_fractional": [["O", 0.6919, 0.3012, 0.504], ["N", 0.3901, 0.2185, 0.8406], ["Y", 0.4844, 0.6681, 0.0133], ["N", 0.5776, 0.6244, 0.1808], ["Hf", 0.5009, 0.4874, 0.2541], ["Y", 0.924, 0.5772, 0.0682], ["N", 0.8332, 0.6639, 0.456], ["Y", 0.7746, 0.4841, 0.5634], ["O", 0.8388, 0.4941, 0.2294], ["O", 0.3226, 0.7795, 0.0424], ["Hf", 0.9678, 0.7592, 0.8048], ["O", 0.7561, 0.9885, 0.4911], ["Y", 0.1695, 0.8729, 0.4011], ["O", 0.8469, 0.3421, 0.7153], ["N", 0.0927, 0.4748, 0.1522], ["Hf", 0.777, 0.0986, 0.092], ["Hf", 0.966, 0.9869, 0.6136], ["Hf", 0.5118, 0.2028, 0.1714], ["N", 0.9011, 0.5993, 0.7082], ["Hf", 0.1549, 0.8513, 0.9859], ["O", 0.5924, 0.0234, 0.7571], ["Y", 0.0555, 0.2598, 0.4677], ["Y", 0.2352, 0.7747, 0.6751], ["Hf", 0.0466, 0.3238, 0.0326], ["O", 0.3888, 0.8604, 0.7548], ["O", 0.6294, 0.5388, 0.6898], ["O", 0.0917, 0.0735, 0.7114], ["O", 0.4708, 0.0567, 0.2712], ["N", 0.8477, 0.7126, 0.929], ["N", 0.1696, 0.2383, 0.1364], ["Y", 0.4926, 0.6786, 0.7196], ["N", 0.1792, 0.0345, 0.9845], ["N", 0.3959, 0.2849, 0.3299], ["Hf", 0.536, 0.13, 0.892], ["N", 0.0771, 0.8391, 0.5928], ["O", 0.0572, 0.7153, 0.0619], ["O", 0.9378, 0.4378, 0.9339], ["O", 0.1276, 0.5898, 0.6148], ["O", 0.9555, 0.202, 0.3037], ["N", 0.8563, 0.8354, 0.6675], ["Y", 0.2058, 0.6713, 0.186], ["Hf", 0.732, 0.8165, 0.5163], ["Hf", 0.2629, 0.4917, 0.539], ["Hf", 0.4698, 0.9541, 0.6307], ["N", 0.5724, 0.8139, 0.5932], ["O", 0.3295, 0.7864, 0.2958], ["O", 0.6377, 0.7789, 0.3663], ["Y", 0.3508, 0.9402, 0.1701], ["O", 0.2177, 0.162, 0.5067], ["Hf", 0.3581, 0.1253, 0.403], ["Y", 0.4538, 0.732, 0.4268], ["O", 0.4655, 0.1221, 0.5486], ["O", 0.1495, 0.8811, 0.1707], ["O", 0.1439, 0.7416, 0.839], ["O", 0.6438, 0.5005, 0.393], ["O", 0.096, 0.6854, 0.3763], ["O", 0.8607, 0.0657, 0.7615], ["O", 0.9088, 0.1461, 0.5313], ["Y", 0.7331, 0.9063, 0.8211], ["Hf", 0.0256, 0.0885, 0.8775], ["O", 0.6059, 0.3483, 0.2196], ["O", 0.8975, 0.9845, 0.1945], ["O", 0.9166, 0.4049, 0.4531], ["Hf", 0.2789, 0.1908, 0.9866], ["N", 0.6419, 0.198, 0.0244], ["O", 0.0031, 0.973, 0.4171], ["Y", 0.0077, 0.5187, 0.3312], ["O", 0.3389, 0.8977, 0.5153], ["Hf", 0.2516, 0.3746, 0.2188], ["Y", 0.0817, 0.0697, 0.1843], ["O", 0.4276, 0.5659, 0.8667], ["Y", 0.7738, 0.3169, 0.9071], ["O", 0.2369, 0.0362, 0.3024], ["O", 0.3878, 0.3046, 0.0923], ["O", 0.8397, 0.7226, 0.1815], ["Y", 0.251, 0.2246, 0.6903], ["O", 0.3434, 0.5273, 0.1697], ["N", 0.9203, 0.1867, 0.0124], ["Hf", 0.7426, 0.6049, 0.8267], ["N", 0.133, 0.2681, 0.8841], ["Y", 0.7445, 0.1787, 0.6436], ["O", 0.1742, 0.417, 0.3861], ["O", 0.1335, 0.3596, 0.6198], ["O", 0.6288, 0.259, 0.7881], ["O", 0.3522, 0.6512, 0.5846], ["N", 0.7359, 0.9442, 0.0121], ["Y", 0.7717, 0.3325, 0.3186], ["Hf", 0.9849, 0.6891, 0.5544], ["Y", 0.4837, 0.3957, 0.799], ["Hf", 0.8593, 0.0609, 0.3632], ["O", 0.4293, 0.0781, 0.0378], ["Hf", 0.7256, 0.6419, 0.2902], ["O", 0.4095, 0.5247, 0.4101], ["O", 0.6168, 0.7317, 0.8602], ["N", 0.3775, 0.3882, 0.6317], ["O", 0.7253, 0.1418, 0.2619], ["Y", 0.5057, 0.3532, 0.4878], ["Hf", 0.8767, 0.8483, 0.0622], ["O", 0.6883, 0.4835, 0.9334], ["Y", 0.0142, 0.4362, 0.7479], ["N", 0.9841, 0.9104, 0.9179]]}, "structure_after_r2scan": {"lattice_angstrom": [[11.16, -0.123, 0.156], [-0.123, 11.507, 0.021], [0.156, 0.021, 11.355]], "sites_fractional": [["O", 0.6978, 0.293, 0.5148], ["N", 0.3909, 0.233, 0.841], ["Y", 0.5075, 0.6337, 0.018], ["N", 0.6032, 0.6124, 0.1876], ["Hf", 0.5123, 0.4886, 0.2673], ["Y", 0.94, 0.5858, 0.0888], ["N", 0.8398, 0.6519, 0.4766], ["Y", 0.7771, 0.4714, 0.5667], ["O", 0.8533, 0.4968, 0.2459], ["O", 0.3506, 0.7812, 0.0123], ["Hf", 0.9844, 0.7395, 0.8475], ["O", 0.7868, 0.9479, 0.4929], ["Y", 0.1483, 0.8423, 0.3586], ["O", 0.8502, 0.3365, 0.7336], ["N", 0.1089, 0.4686, 0.1486], ["Hf", 0.7641, 0.0995, 0.094], ["Hf", 0.9335, 0.9688, 0.6201], ["Hf", 0.5019, 0.204, 0.1773], ["N", 0.929, 0.5963, 0.7381], ["Hf", 0.1808, 0.8677, 0.9652], ["O", 0.6051, 0.0452, 0.752], ["Y", 0.0585, 0.2537, 0.4735], ["Y", 0.209, 0.9293, 0.6513], ["Hf", 0.0398, 0.3198, 0.0418], ["O", 0.3777, 0.9339, 0.7538], ["O", 0.6446, 0.5344, 0.6926], ["O", 0.0783, 0.0535, 0.7134], ["O", 0.4811, 0.0491, 0.2692], ["N", 0.8367, 0.7064, 0.9504], ["N", 0.1633, 0.2316, 0.1382], ["Y", 0.405, 0.7283, 0.7674], ["N", 0.1736, 0.0433, 0.9648], ["N", 0.3882, 0.2645, 0.3296], ["Hf", 0.5316, 0.1411, 0.8918], ["N", 0.0607, 0.8517, 0.5547], ["O", 0.0881, 0.6878, 0.99], ["O", 0.9248, 0.4391, 0.9623], ["O", 0.1095, 0.5927, 0.5158], ["O", 0.954, 0.2051, 0.3108], ["N", 0.8449, 0.8127, 0.6895], ["Y", 0.2218, 0.6546, 0.1418], ["Hf", 0.7236, 0.7912, 0.5391], ["Hf", 0.2702, 0.4978, 0.5357], ["Hf", 0.4908, 0.9748, 0.6261], ["N", 0.562, 0.8157, 0.6229], ["O", 0.335, 0.7743, 0.2917], ["O", 0.6315, 0.7531, 0.3928], ["Y", 0.3757, 0.9235, 0.1683], ["O", 0.2222, 0.1416, 0.5278], ["Hf", 0.3555, 0.1015, 0.4031], ["Y", 0.44, 0.7353, 0.4496], ["O", 0.4859, 0.1314, 0.5332], ["O", 0.1654, 0.8701, 0.1425], ["O", 0.1741, 0.7961, 0.7964], ["O", 0.6517, 0.489, 0.4023], ["O", 0.0857, 0.6838, 0.275], ["O", 0.8518, 0.0508, 0.7683], ["O", 0.9069, 0.128, 0.5337], ["Y", 0.7137, 0.9008, 0.8229], ["Hf", 0.0098, 0.0812, 0.8824], ["O", 0.605, 0.3423, 0.2333], ["O", 0.8853, 0.9889, 0.1821], ["O", 0.9221, 0.3912, 0.4602], ["Hf", 0.2746, 0.1957, 0.9844], ["N", 0.6343, 0.2044, 0.0295], ["O", 0.0179, 0.9801, 0.3552], ["Y", 0.0296, 0.5175, 0.3489], ["O", 0.3575, 0.9237, 0.5056], ["Hf", 0.2546, 0.3669, 0.2145], ["Y", 0.0855, 0.0551, 0.1799], ["O", 0.4069, 0.5667, 0.868], ["Y", 0.7559, 0.3348, 0.9291], ["O", 0.2463, 0.0158, 0.2897], ["O", 0.3853, 0.3033, 0.0921], ["O", 0.8465, 0.7314, 0.196], ["Y", 0.256, 0.2432, 0.6958], ["O", 0.367, 0.5217, 0.1629], ["N", 0.908, 0.1857, 0.0104], ["Hf", 0.732, 0.6173, 0.8246], ["N", 0.1263, 0.2775, 0.8859], ["Y", 0.7496, 0.1869, 0.6639], ["O", 0.1837, 0.4007, 0.3859], ["O", 0.1332, 0.3716, 0.6256], ["O", 0.6286, 0.2721, 0.7984], ["O", 0.3353, 0.655, 0.6042], ["N", 0.713, 0.9474, 0.0135], ["Y", 0.7811, 0.3274, 0.3261], ["Hf", 0.9782, 0.6902, 0.5828], ["Y", 0.4899, 0.4176, 0.7877], ["Hf", 0.863, 0.0561, 0.3585], ["O", 0.4197, 0.0818, 0.0365], ["Hf", 0.7396, 0.6356, 0.305], ["O", 0.4051, 0.534, 0.4126], ["O", 0.6002, 0.7318, 0.861], ["N", 0.3819, 0.3865, 0.624], ["O", 0.728, 0.1402, 0.2679], ["Y", 0.5068, 0.3244, 0.4839], ["Hf", 0.8508, 0.8521, 0.0656], ["O", 0.6524, 0.4999, 0.9309], ["Y", 0.0148, 0.4206, 0.7734], ["N", 0.9838, 0.9052, 0.9365]]}, "run_times": ["r²SCAN and HSE06 on the channel's crystal in our DFT code (4 atoms): 11 s on 16 vCPUs (Intel Xeon).", "melt, quench and vibrations of the glass with PET-MAD, 6 runs (101 atoms): 1,711 to 2,421 s each on 4 vCPUs (AMD EPYC).", "r²SCAN relaxation of the glass in our DFT code, 6 runs (101 atoms): 161 to 929 s each on 16 vCPUs (AMD EPYC, Intel Xeon).", "levels of the glass in our DFT code, once with HSE06 and twice with dielectric-dependent PBE0, 6 runs (101 atoms): 604 to 1,437 s each on 16 vCPUs (AMD EPYC, Intel Xeon).", "melt and quench of the insulator on the channel with PET-MAD, 10 runs (282 atoms): 1,095 to 2,235 s each on 16 vCPUs (AMD EPYC, Intel Xeon).", "r²SCAN relaxation of the stack in our DFT code, 10 runs (372 atoms): 443 to 841 s each on 16 vCPUs (AMD EPYC, Intel Xeon)."]}